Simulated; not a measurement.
{"formula": "ScCrFe", "space_group": "C2/m", "property": "band gap", "method": {"name": "HSE06, without phonons or spin–orbit coupling", "program": "dft", "known_error": "In our tests HSE06 closed several narrow gaps, of up to 0.3 eV, and an optical one of 0.75 eV. A zero can also be false where the real crystal has a lower symmetry."}, "notes": ["The remaining notes are on the crystal's structure and ground state.", "r²SCAN puts the magnetic metals Cr, Fe and Co too low in energy beside many of their compounds, so one that has been made can seem unstable, most of all where that element is among its competing phases.", "A non-collinear magnetic order, of which none was calculated, may be lower.", "r²SCAN can give a metal moments that are too large, or that the real one lacks, and can choose the wrong order.", "r²SCAN's large moments on Cr made several metals' volumes over 5% too large in our tests."], "values": {"band_gap_eV": 0.0}, "structure": {"cell": {"a": 8.657, "b": 5.135, "c": 4.969, "beta": 120.78}, "sites": [["Sc", "4i", 0.375, 0, 0.6248], ["Cr", "2a", 0, 0, 0], ["Cr", "2c", 0, 0, 0.5], ["Fe", "4e", 0.25, 0.25, 0]], "relaxed_in": "r²SCAN", "starting_structure": "a calculated one from the Alexandria database"}, "ground_state": {"method": "r²SCAN", "program": "dft", "energy_above_hull_meV_per_atom": 126, "band_gap_eV": 0.0, "magnetic_order": "ferrimagnetic"}, "notes_on_the_results": {"notes": ["Neither spin has a gap at the Fermi level in HSE06.", "The remaining notes are on the crystal's structure and ground state.", "The crystal's relaxation began in space group Imma with 6 atoms in the primitive cell, and didn't keep that symmetry."]}, "run_times": {"this_property": ["HSE06 single point with band energies (6 atoms, 180 k-points, bands at 10 k-points, spin-polarised): 46 s on 16 vCPUs (AMD EPYC).", "HSE06 single point (6 atoms, 180 k-points, spin-polarised): 49 s on 16 vCPUs (AMD EPYC).", "Together these used 25 vCPU-minutes."]}}